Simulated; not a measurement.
{"formula": "HoAgPb", "space_group": "P6_3mc", "property": "surface energy and work function", "of": {"face": "(1 0 -1 0)", "termination": "AgPb, with 2 Ho at 1.37 Å beneath it as cut"}, "method": {"name": "r²SCAN on a slab", "program": "our DFT code", "known_error": "In our r²SCAN tests, work functions were 0.2 eV too low on average and up to 0.7 (37 faces of 16 crystals), and five elements' mean surface energies within 21% of measurement; compounds' are untested."}, "notes": ["The surface stress is rough: in our test on one face of a metal, it went from 0.8 to 1.9 N/m with the mesh and the thickness.", "The slab is bare and stoichiometric. A learned potential (PET-OMat) chose its cut and starting positions, from which r²SCAN relaxed it. A reconstruction may have been missed, and no other thickness was tried.", "The values leave out spin–orbit coupling.", "The remaining notes are on the crystal's structure and ground state.", "Ho is calculated as trivalent, with its 4f electrons held in the core, so their moment and levels are left out. Its PAW file is pslibrary's, regenerated with an added f projector that was set by agreement with VASP.", "The ground state's values with spin–orbit coupling are our DFT code's without it, plus the changes that VASP finds in r²SCAN, since our DFT code can't add it with our PAW files that hold 4f electrons in the core."], "caution": "The crystal's structure or ground state is in some doubt; see the notes after the results.", "structure": {"cell": {"a": 4.753, "c": 7.481}, "sites": [["Ho", "2a", 0, 0, 0], ["Ag", "2b", "1/3", "2/3", 0.1788], ["Pb", "2b", "1/3", "2/3", 0.7802]], "relaxed_in": "r²SCAN", "starting_structure": "a calculated one from the Materials Project", "slab": {"atoms": 24, "thickness_A": 16.5, "surface_cell": {"a": 4.75, "b": 7.48, "gamma": 90.0}}}, "values": {"surface_energy_J_per_m2": 1.2, "work_function_eV": 4.41, "tensile_surface_stress_averaged_over_directions_N_per_m": 1.5, "outer_atoms_move_out_from_slab_middle_A": {"Ag": -0.02, "Pb": 0.16}}, "ground_state": {"method": "r²SCAN", "program": "our DFT code", "energy_above_hull_meV_per_atom": 0, "magnetic_order_without_4f_moments": "none"}, "notes_on_the_results": {"notes": ["The cut breaks 11.2 Ag–Pb (2.85 Å), 11.2 Ho–Ag (3.05 to 3.65 Å) and 11.2 Ho–Pb (3.20 to 3.45 Å) bonds per nm², for the two new faces together.", "Another cut of this face gives 1.25 J/m².", "The remaining notes are on the crystal's structure and ground state.", "Learned potentials relaxed some other structures of this formula and put them higher, and DFT didn't calculate them, so one may still be lower."]}, "run_times": {"this_property": ["The learned potential PET-OMat, first guess at the structure, which DFT may not use (6 atoms): 10 s on 4 vCPUs (AMD EPYC).", "The learned potential PET-OMat, screening and relaxations of candidate slabs, 3 runs (at most 112 atoms): from 35 s (1 face) to 5.4 min (12 faces) on 16 vCPUs (AMD EPYC), summing to 6.8 min.", "Our DFT code, r²SCAN relaxation in a fixed cell, 6 runs (cell with vacuum): from 23 s (12 atoms, 64 k-points, 6 steps) to 5.9 min (60 atoms, 16 k-points, 7 steps) on 16 vCPUs, summing to 13 min.", "Our DFT code, r²SCAN single point, 7 runs: from 33 s (12 atoms, 756 k-points) to 5.8 min (60 atoms, 30 k-points, cell with vacuum) on 16 vCPUs (AMD EPYC), summing to 12 min.", "Our DFT code, r²SCAN single point, 4 runs: from 31 s (6 atoms, 1,296 k-points) to 2.3 min (6 atoms, 1,536 k-points) on 4 vCPUs (AMD EPYC), summing to 5.4 min.", "Together these used 8.7 vCPU-hours.", "These runs were for 6 cuts of its faces together."]}}